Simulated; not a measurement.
{"formula": "C12H11N3O3", "space_group": "P-1", "property": "band gap", "method": {"name": "HSE06, without phonons or spin–orbit coupling, but for the values that name the coupling", "program": "dft", "known_error": ""}, "notes": ["Coordinates of k are in the reciprocal axes of the conventional cell."], "values": {"band_gap_eV": 3.5, "gap_type": "indirect", "valence_top_at": "zone-boundary point k = (0, 0.5, −0.5)", "conduction_bottom_at": "zone-boundary point k = (0.5, −0.5, 0)", "least_direct_gap_eV": 3.59, "least_direct_gap_at": "zone-boundary point k = (0.5, −0.5, 0)", "band_gap_with_spin_orbit_eV": 3.5}, "structure": {"cell": {"a": 7.269, "b": 8.063, "c": 10.22, "alpha": 90.97, "beta": 106.62, "gamma": 112.47}, "sites": [["C", "2i", 0.0402, 0.1226, 0.3518], ["C", "2i", 0.171, 0.5403, 0.6998], ["C", "2i", 0.1819, 0.0436, 0.3266], ["C", "2i", 0.2166, 0.2848, 0.9008], ["C", "2i", 0.2209, 0.5926, 0.8512], ["C", "2i", 0.2339, 0.1638, 0.9936], ["C", "2i", 0.2282, 0.4545, 0.9452], ["C", "2i", 0.2636, 0.2136, 0.1316], ["C", "2i", 0.2577, 0.5012, 0.0841], ["C", "2i", 0.2766, 0.3825, 0.1779], ["C", "2i", 0.3666, 0.8914, 0.3379], ["C", "2i", 0.402, 0.9933, 0.2342], ["H", "2i", 0.0442, 0.8417, 0.7421], ["H", "2i", 0.0111, 0.4357, 0.6564], ["H", "2i", 0.0729, 0.9741, 0.6068], ["H", "2i", 0.1291, 0.2452, 0.428], ["H", "2i", 0.1872, 0.658, 0.6462], ["H", "2i", 0.1974, 0.2476, 0.7941], ["H", "2i", 0.2258, 0.0319, 0.9604], ["H", "2i", 0.2743, 0.4805, 0.6804], ["H", "2i", 0.269, 0.6341, 0.1164], ["H", "2i", 0.3072, 0.4205, 0.2866], ["H", "2i", 0.5012, 1.0085, 0.1706], ["O", "2i", 0.2565, 0.7463, 0.8993], ["O", "2i", 0.402, 0.2346, 0.66], ["O", "2i", 0.4062, 0.6794, 0.4753], ["N", "2i", 0.2304, 0.9208, 0.3932], ["N", "2i", 0.2832, 0.0908, 0.2272], ["N", "2i", 0.4622, 0.7716, 0.3879]], "relaxed_in": "r²SCAN+rVV10", "starting_structure": "a measured one from the Crystallography Open Database"}, "ground_state": {"method": "r²SCAN+rVV10", "program": "dft", "energy_above_hull_meV_per_atom": 323, "band_gap_eV": 2.64, "magnetic_order": "none"}, "notes_on_the_results": {"notes": ["Spin–orbit coupling doesn't change the gap in r²SCAN on this structure, and so is taken not to change HSE06's.", "The remaining notes are on the crystal's structure and ground state.", "Its volume ends 8% smaller than in the measured structure from which it began. The calculation leaves out thermal and zero-point expansion."]}, "run_times": {"this_property": ["HSE06 single point with band energies (58 atoms, 18 k-points, bands at 7 k-points): 30 s on 32 vCPUs (Intel Xeon).", "r²SCAN single point, 2 runs (58 atoms): 8 s (18 k-points) and 11 s (80 k-points) on 16 vCPUs.", "r²SCAN single point with band energies, 3 runs (58 atoms, 18 k-points): from 7 s (bands at 30 k-points) to 31 s (bands at 94 k-points) on 16 vCPUs, summing to 46 s.", "r²SCAN+SOC single point with band energies (58 atoms, 18 k-points, with a search for the band edges over many further k-points): 16 s on 16 vCPUs (AMD EPYC).", "Together these used 38 vCPU-minutes.", "Of these, the runs added for a study of the band edges with spin–orbit coupling (methods run: r²SCAN, r²SCAN+SOC) used 22 vCPU-minutes.", "A calculation may also rest on runs that weren't added for it."]}}